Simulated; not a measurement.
{"formula": "Bi2ZnO4", "space_group": "C2/m", "property": "spin–orbit splittings at the band edges", "method": {"name": "r²SCAN with spin–orbit coupling", "program": "dft", "known_error": "In our tests on 11 semiconductors with no atom heavier than tellurium, r²SCAN's split-off energies were typically 5% under the measured ones (in Carrier and Wei, arXiv:cond-mat/0403409), while its gaps are usually too narrow, and its spin splittings have had only one test against measurement (Sakano et al., arXiv:1205.3005)."}, "notes": ["The bands, and so the gap, were made self-consistent with spin–orbit coupling, with no atom moved.", "The crystal has an inversion, which with time reversal keeps every level twofold, so no band's spins are split.", "Coordinates of k are in the reciprocal axes of the conventional cell.", "The remaining notes are on the crystal's structure and ground state.", "The gap of an oxide of Zn, Cd, In or tetravalent Sn in r²SCAN+rVV10 is often half the real one.", "With spin–orbit coupling a gap in r²SCAN+rVV10 is usually too narrow, so it needn't be nearer the real one than the gap without."], "caution": "The crystal's structure or ground state is in some doubt; see the notes after the results.", "values": {"r²SCAN_gap_without_the_coupling_eV": 2.16, "r²SCAN_gap_with_the_coupling_eV": 1.95, "valence_top_at": "zone-boundary point k = (1, 0, 0)", "conduction_bottom_at": "near k = (0.71, 0, −0.37)", "valence_spin_splitting_meV": 0, "valence_spin_splitting_coefficient_α_eV_Å": 0, "conduction_spin_splitting_meV": 0, "conduction_spin_splitting_coefficient_α_eV_Å": 0}, "structure": {"cell": {"a": 10.201, "b": 3.371, "c": 13.038, "beta": 112.34}, "sites": [["Bi", "4i", 0.2123, 0, 0.3657], ["Bi", "4i", 0.3422, 0, 0.1346], ["Zn", "2a", 0, 0, 0], ["Zn", "2c", 0, 0, 0.5], ["O", "4i", 0.0098, 0, 0.8529], ["O", "4i", 0.1547, 0, 0.6522], ["O", "4i", 0.3411, 0, 0.9696], ["O", "4i", 0.3744, 0, 0.53]], "relaxed_in": "r²SCAN+rVV10", "starting_structure": "a guess, made by putting other elements into a structure that a learned potential had relaxed, and scaling its cell"}, "ground_state": {"method": "r²SCAN+rVV10", "program": "dft", "energy_above_hull_meV_per_atom": 84, "magnetic_order": "none"}, "notes_on_the_results": {"notes": ["Without the coupling, neither edge is a threefold level that lies clear of the other bands, so no split-off energy is given.", "The remaining notes are on the crystal's structure and ground state.", "The crystal's relaxation moved far from the starting structure.", "Another structure of this formula, one built by analogy with a form of ZnSb₂O₄, in space group P4_2/mbc, lies 30 meV per atom below the crystal."]}, "run_times": {"this_property": ["r²SCAN single point (14 atoms, 64 k-points): 7 s on 4 vCPUs (AMD EPYC).", "r²SCAN single point (14 atoms, 225 k-points): 6 s on 16 vCPUs (AMD EPYC).", "r²SCAN single point with band energies (14 atoms, 64 k-points, bands at 104 k-points): 7 s on 16 vCPUs (AMD EPYC).", "r²SCAN single point with band energies (14 atoms, 64 k-points, bands at 17 k-points): 10 s on 4 vCPUs (AMD EPYC).", "r²SCAN+SOC single point with band energies (14 atoms, 64 k-points, with a search for the band edges over many further k-points): 30 s on 16 vCPUs (AMD EPYC).", "Together these used 13 vCPU-minutes."]}}